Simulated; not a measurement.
{"film": "RuAl", "face": "RuAl(110)", "precursor": "RuCl4", "co_reactants": ["Al(CH3CH(CH2)CH3)3"], "abbreviations": {"CH3CH(CH2)CH3": "isobutyl, C4H9"}, "about": "A calculated cycle of thermal atomic layer deposition (ALD), in growth on one face of the film itself, so it says nothing of nucleation on another material. Its values are calculated, and use a measurement only where they say so. The precursor and the process may never have been tried, and volatility wasn't calculated. * marks an adsorbed species, (g) a gas and (s) a solid. Formulas show which atoms are joined, and no multiple bonds.", "caveat": "In rev-vdW-DF2's tests of this slab with Cl, CO and an adatom, a finer k-mesh than the energies' moved an energy of adsorption by up to 0.007 eV (0.4%), a wider cell (where the site was the same) by 0.01 eV (0.6%), and more held layers by 0.05 eV (2.7%), where the percentages are of those energies' mean size. The clean slab has no moment in rev-vdW-DF2, but r²SCAN+rVV10 has a magnetic state that is 1 meV an atom lower, which isn't used.", "series": ["Thermal ALD on RuAl(110) with Al(CH3CH(CH2)CH3)3, in which the metal's precursor changes", "Thermal ALD on RuAl(110) from RuCl4, in which the co-reactant changes", "Thermal ALD from RuCl4 and Al(CH3CH(CH2)CH3)3, in which the film or its face changes"], "conditions": "RuCl4 at 10 Pa for 2 s, then Al(CH3CH(CH2)CH3)3 at 100 Pa for 10 s, each followed by 5 s in vacuum. Single RuCl4 units are in equilibrium with larger molecules, which are taken to land as such units with no barrier.", "method": {"slab": "The slab was cut from the crystal at rev-vdW-DF2's lattice (a = 2.993 Å), and is 6.3 Å thick, with its lowest 50% of atoms held and Al and Ru outermost. In rev-vdW-DF2 its surface energy is 42% above that of the lowest face that was tried, (100), at chemical potentials midway between those of the film's equilibria with its two neighbouring solids.", "dft": "Plane-wave PAW DFT in our DFT code. Each adsorbed fragment and each step was calculated alone on a slab about 11 to 14 Å wide. Learned potentials proposed poses and paths, and rev-vdW-DF2 gave the structures and the adsorbates' harmonic vibrations. r²SCAN+rVV10, optB88-vdW and RPBE are single points on those. optB88-vdW is close kin to rev-vdW-DF2, so their agreement shows little. RPBE has no dispersion, and can leave a molecule unbound on those structures, which acts as a false barrier to its landing, so its kinetics means little for bulky precursors. r²SCAN+rVV10 would make this slab a magnet, so for states with a moment it ran without spin, and rev-vdW-DF2's change with spin was added. ", "network": "The steps were listed by rule: the loss of each ligand, the scissions of small fragments, chosen transfers of H and of ligands, and the ways to volatile products. A step outside that list may be faster. A metal complex or silane that any of our cycles doses is taken only in the pose in which it lands, even where a step makes it on the face. Some have a form that is lower by 0.2 to about 2 eV, so such a step can be far too slow. A larger ligand breaks down only by the one or two routes that a rough search with the learned potential PET-MAD found easiest, and takes H in one order. That choice matters: for one Ru precursor, adding other cycles' carbon fragments cut the growth 7 to 600 times, and the precursor's own deposition thousands of times. The co-reactant by itself runs on all this cycle's steps, which depend on the precursor's ligands, so its own deposit, and whether growth counts as self-limited, can differ greatly between cycles on one face.", "rates": "Harmonic transition-state theory, on the adsorbates' own modes less a saddle's lowest, with those under 50 cm⁻¹ raised to that, and ideal gases with their full entropy. There's no tunnelling, and equivalent paths count once. Diffusion and a molecule's landing in its adsorbed state are assumed to have no barrier. An atom joins or leaves a solid, with no barrier, as a bare adatom. On a flat face a lone one usually lies well above the solid, so the last ligand may leave more easily at a real step or island. A metal atom can also do so with one of the face's O, as at a kink, and in a further run with one halogen. Either can give etching, which may or may not be real. Where DFT's layers of a compound film's own elements, or of Al or Zn, gather into islands, atoms also pass straight between those and the solids, which can speed etching as well as growth, though a step's values are a lone adatom's. Other atoms first have to leave theirs.", "simulation": "Our own mean-field rate equations, with 15 sites a nm² and nothing fitted to measurements, ran from the clean face for up to 100 cycles. Residues can go on building up for thousands, so even a growth that isn't marked as still changing may later fall, or stop. By-products never return, one with a metal, Si or B but no C or H leaves no faster than its vapour pressure in that functional allows (where it isn't also a reactant, and the calculated solids and 100 Pa of O2 can make it up; RPBE's is often many powers of ten above the others', and can give false etching), and the face keeps its structure. In a cycle, residues stay on top and block the face, and a solid that their chemical potentials favour is only noted. The precursor was also run by itself, on the steps that all its cycles on this face share, and once more with its metal's carbides, nitrides, oxides and phosphides free to grow and one atomic layer of the film within reach. Any carbon of its own can also become graphite, with no barrier, in a third such run, and in no other. In those three its own O, and its N except on a nitride, are crowded as its other fragments are. No other solid has a surface of its own, so the model can miss the growth of an oxide that ends a real window. The cycles ended sooner only where they repeated exactly, or were very slow to integrate. Any others are marked as still changing if their deposit varied by over 5% plus 0.005 atoms a nm² in the last 30, unless they swing. A swing's mean can depend on the time steps. The metal and each calculated compound of the film's two elements can grow, with no barrier to nucleation or to mixing, though a bare metal atom reaches a compound only through its pure solid, and one atomic layer of the earlier film can react in each cycle, or in the whole of a reactant's run by itself. Many windows rest on that depth. Bare foreign adatoms that are under 1e-20 a site name no solid, unless the face also holds islands of them, or bare carbon chains. A gas whose solids weren't calculated is assumed to have another halide's vapour pressure: RuCl3 takes RuI3's. In rev-vdW-DF2 at 300 °C, 37 pairs of one metal's like chlorides, bromides and iodides, of which at least one was under 100 Pa, differed by a mean 0.8 powers of ten (6% of the free energy of vaporisation), and Mo's and Rh's fluorides by up to 4.", "crowding": "A fragment's binding weakens as in DFT's layers of it, or of one with the same two or more atoms other than H, and steeply beyond the densest, which a small cell can make too sharp for a large ligand. Any other, and NH3, is raised by the layer's spreading pressure times its van der Waals footprint, and if it's volatile by at most its binding. Any attraction in DFT's layers is left out, unless single atoms gather into islands. A gas with a calculated vapour pressure counts as volatile above 1e-4 Pa, a sharp switch that can itself start or stop the growth. Only this cycle's own layers lend their curves, so another cycle on this face may crowd the same fragment differently. A molecule that may lie on top of the layer takes almost no room, so one that evaporates slowly can pile up past a layer. A metal complex's saddle is raised as its reactants are, and any other by the mean of its two sides. There are no hydrogen bonds between unlike species, so NH3 and H2O are hindered too much. In 5678 of our rev-vdW-DF2 calculations of a fragment or a saddle in a layer of another, made after this rule was chosen, the mean rise was 0.52 eV, and 0.80 eV by this rule, whose mean error was 0.50 eV (77% of the rises' mean size). 40% of those layers were of O, CO, Cl or F, and 75% on pure metals. A full layer can jam, since a step's products need their whole size in it, which can give a false lack of growth. Growth can be very sensitive to those sizes: making one residue 7% smaller cut one cycle's a hundredfold, and giving fragments that differ only in H their own sizes, in place of one, moved some onsets by over 200 K, in several functionals alike. The model also assumes that H crowds only H, that bare metal atoms crowd only each other, that a co-reactant's own O, N, halogen, Si, B, Al or Zn species crowd only each other (but for O beside a halide or oxide precursor), and that all the rest crowd each other. In DFT's layers those groups do crowd each other. The assumption stands in for a real layer's defects and for reactions on top of it, so the groups' amounts can add up to more than a real face holds. One further run has a single group. Where a layer was calculated in two cells, and its lone fragment binds more strongly in the wider one than in the narrower, that gain is left out, as is any smaller repulsion."}, "checks_against_measurements": ["This model missed our pass mark against published processes (70% of each outcome right, and temperatures within 50 K, better than guessing their median and 75% in order). So did an earlier version, whose cases guided its changes. It ran at its own doses, on flat faces, and is fitted to no case, but wasn't built blind to any. Growth counted, self-limited or not, at any temperature that the paper tried, unless one foreign solid stayed favoured. The figures are rev-vdW-DF2's. Its new cases are too few for a pass. Of 6 processes that grew the metal, it grew it in 3, but all of those are just old cases with one more dose. In 6 that grew an oxide or a nitride, it grew no metal, but nothing else either. For 7 precursors, its temperatures of decomposition were a mean 219 K from the published ones (42% of the absolute temperature; +162 K with its sign), or 120 K (23%; +40 K) if their carbon can become graphite, against 85 K for guessing their median. Many of the published ones are only upper bounds, and one is disputed. On the old cases, which are no test of the changes, it grew the metal in 19 of the 24 that did (RPBE in 4, and rev-vdW-DF2 in 2 if every adsorbate crowds every other), and wrongly in 3 of the 11 that didn't. It was off by 78 K (16%; +58 K) in 18 lowest reported temperatures of growth, against 47 K for guessing, and by 267 K (50%; +255 K) in 8 of decomposition, or 126 K (24%; +37 K) with graphite, against 86 K. Temperatures outside 50 to 650 °C count as those ends, and without graphite 9 of the 15 precursors didn't decompose below 650 °C. Most of the processes that grew the metal burn the ligands of Ru, Rh or Ir, and none confirms the model's growth from a chloride, or of a silicide or an aluminide.", "The model also missed our pass mark on published processes for Co, Cu, Ni, Pt, W and four nitrides, with no silicide or aluminide among them. They were listed beforehand, but the model was then changed after runs on closely related cycles, and a few weren't calculated. In rev-vdW-DF2 it grew the metal in 13 of 15 that did (7 if every adsorbate crowds every other, and 4 in RPBE), though two of those were only a Cu precursor's own decomposition. The count stayed at 13 until more of nitrogen's steps were added, which made it 14, but that came after these results had been seen, so the gain is no test. It grew the metal in just 2 of 12 more that had been set aside as poorer tests. It grew a conducting nitride in 2 of 10 that did, and only from 450 °C. Of 28 that gave an oxide, another nitride or nothing, it wrongly grew the conductor in 11 (4 with that crowding), and nothing in 14. With O₂ or O₃ as the only co-reactant, all 12 processes of Co, Cu, Ni and W really gave oxides, but it gave the metal in 7. It was off by a mean 122 K (23% of the absolute temperature; +89 K with its sign) in 11 lowest reported temperatures of growth, most of all on the nitrides, against 79 K for guessing their median. In 11 temperatures of decomposition, many only bounds and none on Cu or Ni, it was off by 264 K (51%; +264 K), or 135 K (26%; +84 K) with graphite, against 66 K. Those figures count as 650 °C the 2 that didn't grow below that, and the 7 that didn't decompose (1 with graphite).", "Against the tabulated enthalpies of 26 whole reactions of 12 precursors (halides, carbonyls and RuO₄), for each molecule of precursor, the mean absolute error was 1.57 eV (47% of the mean size) in rev-vdW-DF2, 1.59 (47%) in r²SCAN+rVV10, 1.94 (57%) in optB88-vdW and 1.76 (52%) in RPBE. Every one was too far uphill in every method, so the methods' spread doesn't show this error. VASP repeated three of them in all but RPBE, and was a further 0.05 to 0.36 eV uphill (2% to 13% of the error). In rev-vdW-DF2, 93 differences between them of over 0.3 eV (5.1 on average) were 15% off, and 95% had the right sign. So rev-vdW-DF2 missed our pass mark (0.5 eV and 15%). For 3 that burn two precursors' ligands, the mean absolute error was 5.53 eV (8.9% of the mean size) in rev-vdW-DF2, 4.46 (7.1%) in r²SCAN+rVV10, 5.67 (9.1%) in optB88-vdW and 4.88 (7.8%) in RPBE. So rev-vdW-DF2 missed our pass mark (the same).", "Against 15 barriers of small molecules on Ru, Rh, Ir and NiAl, derived from measurements (three are those of functionals that match molecular beams, one of them RPBE), the mean absolute error was 0.41 eV (46% of the mean size) in rev-vdW-DF2, 0.50 (55%) in r²SCAN+rVV10, 0.35 (39%) in optB88-vdW and 0.16 (18%) in RPBE. On average rev-vdW-DF2 put the 7 from the gas 0.56 eV (77%) too low, the 5 splittings on the surface 0.29 eV (31%) too low and the 3 recombinations 0.28 eV (22%) too high. In rev-vdW-DF2, 29 differences between them of over 0.2 eV (0.87 on average) were 58% off, and 86% had the right sign. So rev-vdW-DF2 missed our pass mark (0.2 eV and 25%, with differences under 50% off and 85% right in sign). RPBE met it. Trends between faces are barely tested. No measured case had a halogen, a precursor or a large ligand, or was on Mo or a silicide.", "Against 9 binding energies of H, O and small molecules on Ru, Rh and Ir, derived from measurements, the mean absolute error was 0.33 eV (29% of the mean size) in rev-vdW-DF2, 0.49 (43%) in r²SCAN+rVV10, 0.33 (29%) in optB88-vdW and 0.29 (25%) in RPBE. In rev-vdW-DF2, all of them were too strong. RPBE's error is mostly that of NH₃ and two alkanes, which it binds too weakly or not at all. In rev-vdW-DF2, 7 differences between them of over 0.2 eV (0.61 on average) were 25% off, and 100% had the right sign. So rev-vdW-DF2 missed our pass mark (0.2 eV and 25%, with differences under 50% off and 85% right in sign). Trends between faces are barely tested. No measured case had a halogen, a precursor or a large ligand, or was on Mo or a compound."], "this_network": {"fragments": 56, "steps": {"with a saddle": 74, "with an estimated top": 5, "dropped, since a fragment of theirs falls apart by itself": 1}, "layers": 11}, "how_steps_are_given": "Each functional's list is the reaction energy and the barrier (electronic, in eV), and log10 of the rate constant per second at 200, 300 and 400 °C. All are for the bare face, and count from reactants that lie apart, so crowding changes them. A rate is the constant times each reactant's coverage, and a landing's is for one site at its dose's pressure. The bonds and the prefactor are rev-vdW-DF2's, and the prefactor goes with the electronic barrier at 300 °C. The lists of fastest steps rank only scissions, chosen transfers and desorption, and not additions or most other reverse steps, which may be faster.", "cycle": {"simulation": "rev-vdW-DF2's at 275 °C", "outcome": "self-limited growth, off the film's composition, with solid C favoured; a dose converts or removes nearly all of the main solid within reach, so the amounts may depend on that assumed depth", "its mean cycle's balance for each Ru atom, to two figures, without traces but with side reactions, which an endless supply of gas can make huge": "3.7 Al(CH3CH(CH2)CH3)3(g) + RuCl4(g) → 0.0088 Ru4Al13(s) + 0.021 Ru2Al3(s) + 0.92 RuAl2(s) + 0.28 Al(CH3CH(CH2)CH3)2Cl(g) + 1.2 AlCl3(g) + 0.17 AlCl(g) + 10 CH3C(CH2)CH3(g) + 5.2 H2(g)", "route": "One closed route along that cycle's net flows, for one unit of RuAl2. Others run beside it, so its net reaction needn't be the balance.", "net": {"reaction": "10/3 Al(CH3CH(CH2)CH3)3(g) + RuCl4(g) → RuAl2(s) + 4/3 AlCl3(g) + 10 CH3C(CH2)CH3(g) + 5 H2(g)", "electronic energy, and free energy at 200, 300 and 400 °C with each gas at 1 bar, in eV": {"rev-vdW-DF2": [-1.06, -10.76, -12.48, -14.2], "r²SCAN+rVV10": [-0.51, -10.21, -11.93, -13.65], "optB88-vdW": [-0.69, -10.4, -12.11, -13.84], "RPBE": [-3.05, -12.75, -14.47, -16.2]}, "agreement": "The functionals agree on the sign at 300 °C, where they differ by up to 2.54 eV, or 20% of its mean size.", "by_other_methods": {"about": "Enthalpy at 298 K, partly from measurement. The gases and the solid's free atoms are in each method, in Gaussians, with rev-vdW-DF2's vibrations. The atoms condense by their elements' measured enthalpies of sublimation (CRC Handbook, 2000), and a compound forms from its elements in rev-vdW-DF2. It has no spin–orbit coupling, whose lowering of a heavy atom would put deposition further downhill. No rate or simulation uses it. Against the tabulated enthalpies of 12 reductions of gaseous halides and oxides by H₂, the mean absolute error was 0.46 eV (20% of the mean size) in ωB97M-V, 0.55 (23%) in ωB97M(2) and 0.35 (15%) in CCSD(T). So ωB97M-V missed our pass mark (0.5 eV and 15%). On the 26 reactions by which the slabs' methods were checked, the mean absolute error was 0.72 eV (21% of the mean size) in ωB97M-V, 0.85 (25%) in ωB97M(2) and 0.32 (9.4%) in CCSD(T). On the 3 that burn ligands, the mean absolute error was 1.68 eV (2.7% of the mean size) in ωB97M-V, 1.68 (2.7%) in ωB97M(2) and 0.32 (2.1%) in CCSD(T) (on the 1 that gave a value). No scored case had Rh or Ir.", "enthalpy_at_25_°C_eV": {"CCSD(T)": -2.87, "ωB97M-V": -2.27, "ωB97M(2)": -1.96}}}, "doses": [{"dose": "RuCl4", "sum": "2/3 RuAl2(s) + RuCl4(g) → 5/3 Ru(s) + 4/3 AlCl3(g)", "steps": [{"step": "RuCl4(g) → RuCl4*", "rev-vdW-DF2": [-5.91, 0.0, 3.7, 3.7, 3.6], "r²SCAN+rVV10": [-6.32, 0.0, 3.3, 3.7, 3.6], "optB88-vdW": [-5.86, 0.0, 3.7, 3.7, 3.6], "RPBE": [-4.04, 0.0, 3.7, 3.7, 3.6]}, {"step": "1/2 RuAl2(s) → 1/2 Ru(s) + Al*", "times": "4/3", "reaction_energy_eV": {"rev-vdW-DF2": 0.15, "r²SCAN+rVV10": 0.28, "optB88-vdW": 0.12, "RPBE": 0.4}}, {"step": "RuCl4* + Al* → RuCl3* + AlCl*", "rev-vdW-DF2": [-0.03, 0.63, 7.2, 8.3, 9.1], "r²SCAN+rVV10": [-0.06, 0.66, 6.9, 8.1, 8.9], "optB88-vdW": [0.0, 0.68, 6.7, 7.9, 8.8], "RPBE": [-0.3, 0.8, 5.3, 6.8, 7.8], "bonds_at_the_saddle": "Ru–Cl 2.66 Å, Cl–Al 2.54 Å", "log10_prefactor": 13.8}, {"step": "RuCl3* → RuCl2* + Cl*", "rev-vdW-DF2": [-0.45, 0.12, 11.4, 11.6, 11.7], "r²SCAN+rVV10": [-0.44, 0.17, 10.9, 11.2, 11.4], "optB88-vdW": [-0.47, 0.1, 11.6, 11.8, 11.9], "RPBE": [-0.59, 0.05, 12.2, 12.3, 12.3], "bonds_at_the_saddle": "Ru–Cl 3.06 Å", "log10_prefactor": 12.7}, {"step": "RuCl2* → RuCl* + Cl*", "rev-vdW-DF2": [-0.27, 0.41, 8.0, 8.8, 9.3], "r²SCAN+rVV10": [-0.23, 0.38, 8.4, 9.1, 9.6], "optB88-vdW": [-0.25, 0.41, 8.1, 8.8, 9.4], "RPBE": [-0.36, 0.39, 8.3, 9.0, 9.5], "bonds_at_the_saddle": "Ru–Cl 3.33 Å", "log10_prefactor": 12.4}, {"step": "RuCl* → Ru* + Cl*", "rev-vdW-DF2": [0.26, 0.54, 6.6, 7.6, 8.3], "r²SCAN+rVV10": [0.22, 0.55, 6.5, 7.6, 8.3], "optB88-vdW": [0.29, 0.55, 6.6, 7.6, 8.3], "RPBE": [0.52, 0.76, 4.3, 5.7, 6.7], "bonds_at_the_saddle": "Ru–Cl 2.88 Å", "log10_prefactor": 12.4}, {"step": "Al* + Cl* → AlCl*", "times": "1/3", "rev-vdW-DF2": [-0.32, 0.32, 9.6, 10.2, 10.6], "r²SCAN+rVV10": [-0.36, 0.41, 8.7, 9.4, 10.0], "optB88-vdW": [-0.38, 0.27, 10.1, 10.6, 11.0], "RPBE": [-0.73, 0.2, 10.9, 11.2, 11.5], "bonds_at_the_saddle": "Al–Cl 2.44 Å", "log10_prefactor": 13.0}, {"step": "AlCl* + Cl* → AlCl2*", "times": "4/3", "rev-vdW-DF2": [0.18, 0.29, 9.5, 10.1, 10.5], "r²SCAN+rVV10": [0.18, 0.31, 9.4, 9.9, 10.3], "optB88-vdW": [0.12, 0.26, 9.9, 10.4, 10.7], "RPBE": [0.07, 0.24, 10.1, 10.6, 10.9], "bonds_at_the_saddle": "Al–Cl 2.61 Å", "log10_prefactor": 12.6}, {"step": "AlCl2* + Cl* → AlCl3*, with no saddle by assumption", "times": "4/3", "note": "Many starts of AlCl3* fell apart as they relaxed on the learned potential PET-MAD, so the simulation lets it split and rejoin with no saddle, beside any path that has one. DFT didn't test that.", "reaction_energy_eV": {"rev-vdW-DF2": 0.0, "r²SCAN+rVV10": -0.04, "optB88-vdW": -0.06, "RPBE": -0.02}}, {"step": "AlCl3* → AlCl3(g)", "times": "4/3", "rev-vdW-DF2": [2.3, 2.3, -7.3, -3.2, -0.4], "r²SCAN+rVV10": [2.6, 2.6, -10.5, -5.9, -2.7], "optB88-vdW": [2.28, 2.28, -7.1, -3.1, -0.3], "RPBE": [1.22, 1.22, 4.2, 6.3, 7.7], "log10_prefactor": 17.0}, {"step": "Ru* → Ru(s)", "reaction_energy_eV": {"rev-vdW-DF2": -1.53, "r²SCAN+rVV10": -1.58, "optB88-vdW": -1.46, "RPBE": -1.42}}]}, {"dose": "Al(CH3CH(CH2)CH3)3", "sum": "5/3 Ru(s) + 10/3 Al(CH3CH(CH2)CH3)3(g) → 5/3 RuAl2(s) + 10 CH3C(CH2)CH3(g) + 5 H2(g)", "steps": [{"step": "Al(CH3CH(CH2)CH3)3(g) → Al(CH3CH(CH2)CH3)3*", "times": "10/3", "rev-vdW-DF2": [-2.67, 0.0, 4.8, 4.7, 4.7], "r²SCAN+rVV10": [-3.06, 0.0, 4.8, 4.7, 4.7], "optB88-vdW": [-2.66, 0.0, 4.8, 4.7, 4.7], "RPBE": [-0.14, 0.0, -0.3, -0.6, -0.8]}, {"step": "Al(CH3CH(CH2)CH3)3* → Al(CH3CH(CH2)CH3)2* + CH3CH(CH2)CH3*", "times": "10/3", "rev-vdW-DF2": [-0.38, 0.17, 12.3, 12.6, 12.8], "r²SCAN+rVV10": [-0.48, 0.23, 11.7, 12.1, 12.3], "optB88-vdW": [-0.22, 0.18, 12.2, 12.5, 12.7], "RPBE": [-0.51, 0.1, 13.0, 13.1, 13.1], "bonds_at_the_saddle": "Al–C 3.21 Å", "log10_prefactor": 14.0}, {"step": "Al(CH3CH(CH2)CH3)2* → Al(CH3CH(CH2)CH3)* + CH3CH(CH2)CH3*", "times": "10/3", "rev-vdW-DF2": [-0.33, 0.16, 10.6, 10.9, 11.1], "r²SCAN+rVV10": [-0.42, 0.17, 10.4, 10.7, 11.0], "optB88-vdW": [-0.2, 0.14, 10.7, 11.0, 11.2], "RPBE": [-0.42, 0.14, 10.7, 11.0, 11.2], "bonds_at_the_saddle": "Al–C 2.50 Å", "log10_prefactor": 12.3}, {"step": "Al(CH3CH(CH2)CH3)* → Al* + CH3CH(CH2)CH3*", "times": "10/3", "rev-vdW-DF2": [0.07, 0.85, 3.9, 5.4, 6.4], "r²SCAN+rVV10": [0.02, 0.93, 3.0, 4.6, 5.8], "optB88-vdW": [0.25, 0.93, 3.0, 4.6, 5.8], "RPBE": [0.7, 1.26, -0.5, 1.7, 3.3], "bonds_at_the_saddle": "Al–C 2.51 Å", "log10_prefactor": 12.8}, {"step": "CH3CH(CH2)CH3* → CH3C(CH2)CH3* + H*", "times": "10", "rev-vdW-DF2": [-0.44, 0.09, 13.0, 13.0, 13.1], "r²SCAN+rVV10": [-0.46, 0.09, 12.9, 13.0, 13.0], "optB88-vdW": [-0.42, 0.11, 12.7, 12.8, 12.9], "RPBE": [-0.34, 0.13, 12.5, 12.6, 12.7], "bonds_at_the_saddle": "C–H 1.53 Å", "log10_prefactor": 13.8}, {"step": "CH3C(CH2)CH3* → CH3C(CH2)CH3(g)", "times": "10", "rev-vdW-DF2": [1.28, 1.28, 4.2, 6.5, 8.1], "r²SCAN+rVV10": [1.46, 1.46, 2.3, 4.9, 6.8], "optB88-vdW": [1.2, 1.2, 5.0, 7.2, 8.7], "RPBE": [0.19, 0.19, 13.0, 13.1, 13.1], "log10_prefactor": 17.8}, {"step": "1/2 Ru(s) + Al* → 1/2 RuAl2(s)", "times": "10/3", "reaction_energy_eV": {"rev-vdW-DF2": -0.15, "r²SCAN+rVV10": -0.28, "optB88-vdW": -0.12, "RPBE": -0.4}}, {"step": "2 H* → H2*, with no saddle by assumption", "times": "5", "note": "Many starts of H2* fell apart as they relaxed on the learned potential PET-MAD, so the simulation lets it split and rejoin with no saddle, beside any path that has one. DFT didn't test that.", "reaction_energy_eV": {"rev-vdW-DF2": 0.52, "r²SCAN+rVV10": 0.66, "optB88-vdW": 0.5, "RPBE": 0.49}}, {"step": "H2* → H2(g)", "times": "5", "rev-vdW-DF2": [0.78, 0.78, 6.4, 7.8, 8.7], "r²SCAN+rVV10": [0.94, 0.94, 4.7, 6.4, 7.5], "optB88-vdW": [0.69, 0.69, 7.4, 8.6, 9.4], "RPBE": [0.56, 0.56, 8.7, 9.7, 10.4], "log10_prefactor": 14.7}]}]}, "competing_reactions": {"fastest_steps_of_each_reactant_and_ligand": {"RuCl4*": [{"step": "RuCl4* → RuCl3* + Cl*", "rev-vdW-DF2": [0.3, 0.51, 7.7, 8.6, 9.2], "r²SCAN+rVV10": [0.3, 0.47, 8.0, 8.9, 9.5], "optB88-vdW": [0.38, 0.5, 7.7, 8.6, 9.3], "RPBE": [0.44, 0.5, 7.8, 8.7, 9.3], "bonds_at_the_saddle": "Ru–Cl 3.01 Å", "log10_prefactor": 13.0}, {"step": "RuCl4* + Al* → RuCl3* + AlCl*", "values": "as above"}, {"step": "Al(CH3CH(CH2)CH3)2* + RuCl4* → Al(CH3CH(CH2)CH3)2Cl* + RuCl3*", "rev-vdW-DF2": [0.15, 0.8, 3.9, 5.4, 6.4], "r²SCAN+rVV10": [0.17, 0.81, 3.9, 5.4, 6.4], "optB88-vdW": [0.18, 0.82, 3.7, 5.2, 6.3], "RPBE": [0.38, 1.21, -0.5, 1.8, 3.3], "bonds_at_the_saddle": "Ru–Cl 3.01 Å, Al–Cl 2.64 Å", "log10_prefactor": 12.5}, {"step": "RuCl4* → RuCl4(g)", "rev-vdW-DF2": [5.91, 5.91, -43.6, -32.8, -25.3], "r²SCAN+rVV10": [6.32, 6.32, -48.0, -36.4, -28.3], "optB88-vdW": [5.86, 5.86, -43.0, -32.4, -24.9], "RPBE": [4.04, 4.04, -23.7, -16.4, -11.3], "log10_prefactor": 19.1}], "Al(CH3CH(CH2)CH3)3*": [{"step": "Al(CH3CH(CH2)CH3)3* → Al(CH3CH(CH2)CH3)2* + CH3CH(CH2)CH3*", "values": "as above"}, {"step": "Al(CH3CH(CH2)CH3)3* + RuCl4* → Al(CH3CH(CH2)CH3)3Cl* + RuCl3*", "note": "Its top isn't a converged saddle, but is held where a learned potential's was. In DFT further bonds parted beyond its top.", "rev-vdW-DF2": [1.21, 1.64, -4.5, -1.4, 0.8], "r²SCAN+rVV10": [1.38, 1.93, -7.6, -3.9, -1.3], "optB88-vdW": [1.09, 1.56, -3.6, -0.6, 1.5], "RPBE": [0.94, 1.64, -4.5, -1.4, 0.8], "log10_prefactor": 13.1}, {"step": "Al(CH3CH(CH2)CH3)3* → Al(CH3CH(CH2)CH3)3(g)", "rev-vdW-DF2": [2.67, 2.67, -8.9, -3.8, -0.3], "r²SCAN+rVV10": [3.06, 3.06, -13.0, -7.2, -3.2], "optB88-vdW": [2.66, 2.66, -8.8, -3.8, -0.3], "RPBE": [0.14, 0.14, 13.0, 13.1, 13.1], "log10_prefactor": 19.6}], "CH3CH(CH2)CH3*": [{"step": "CH3CH(CH2)CH3* → CH3C(CH2)CH3* + H*", "values": "as above"}]}, "the_precursor_alone": {"about": "One dose and purge of the precursor on the clean face at 400 °C, in rev-vdW-DF2's simulation.", "gases_given_off_less_taken_up_per_nm2": {"Cl2(g)": 24, "RuCl4(g)": -20, "AlCl3(g)": 7.5, "RuCl3(g)": 0.031}, "left_on_each_nm2": {"Cl*": 8.1}, "doubt": "For its gases to leave at 400 °C, the model's crowding has to weaken their binding: Cl2's by at least 2.3 eV. On a real face they may stay, or react in another way.", "one_of_its_routes": "RuCl4(g) → Ru(s) + 2 Cl2(g)", "steps": [{"step": "RuCl4(g) → RuCl4*", "values": "as above"}, {"step": "RuCl4* → RuCl3* + Cl*", "values": "as above"}, {"step": "RuCl3* → RuCl2* + Cl*", "values": "as above"}, {"step": "RuCl2* → RuCl* + Cl*", "values": "as above"}, {"step": "RuCl* → Ru* + Cl*", "values": "as above"}, {"step": "2 Cl* → Cl2(g)", "times": "2", "note": "No minimum was found for Cl2*, whose pieces stand for it.", "rev-vdW-DF2": [4.57, 4.57, -32.3, -24.0, -18.1], "r²SCAN+rVV10": [5.01, 5.01, -37.1, -27.9, -21.5], "optB88-vdW": [4.54, 4.54, -32.1, -23.8, -18.0], "RPBE": [3.67, 3.67, -22.8, -16.1, -11.4], "log10_prefactor": 16.2}, {"step": "Ru* → Ru(s)", "values": "as above"}]}, "by_thermodynamics": {"about": "Each reactant's most favourable overall reaction by itself or with the film, whatever its rate, among the calculated solids and this network's gases, by rev-vdW-DF2's free energy at 300 °C.", "RuCl4": {"reaction": "4/3 RuAl(s) + RuCl4(g) → 4/3 AlCl3(s) + 7/3 Ru(s)", "electronic energy, and free energy at 200, 300 and 400 °C with each gas at 1 bar, in eV": {"rev-vdW-DF2": [-5.93, -4.76, -4.53, -4.3], "r²SCAN+rVV10": [-6.05, -4.88, -4.65, -4.42], "optB88-vdW": [-6.16, -4.99, -4.76, -4.54], "RPBE": [-4.02, -2.85, -2.62, -2.4]}, "agreement": "The functionals agree on the sign at 300 °C, where they differ by up to 2.14 eV, or 52% of its mean size."}, "Al(CH3CH(CH2)CH3)3": {"reaction": "2 RuAl(s) + Al(CH3CH(CH2)CH3)3(g) → Ru2Al3(s) + 21/4 C(s) + 27/4 CH4(g)", "electronic energy, and free energy at 200, 300 and 400 °C with each gas at 1 bar, in eV": {"rev-vdW-DF2": [-3.47, -7.3, -8.0, -8.69], "r²SCAN+rVV10": [-3.66, -7.48, -8.19, -8.87], "optB88-vdW": [-3.37, -7.19, -7.9, -8.58], "RPBE": [-3.77, -7.59, -8.3, -8.98]}, "agreement": "The functionals agree on the sign at 300 °C, where they differ by up to 0.40 eV, or 5% of its mean size."}}, "decomposition_in_the_gas": {"method": "Single points in Gaussian bases in our DFT code, on PBE0-D3(BJ) structures, for the single steps that a search with the learned potential OrbMol-v2 found likeliest. Saddles have transition-state theory's rates, and bonds that break without one a ceiling, from rejoining at every collision. The rates are for 10 Pa of the vapour in 100 Pa of N2, and are forward ones alone, so less is lost where the products rejoin. Surfaces, chains and routes of several steps aren't counted, and can be far faster. Against 5 measured rates of silanes' and aluminium alkyls' eliminations at high pressure, the rates were off by a mean factor of 18.1 in ωB97M-V, 19.8 in PBE0-D3(BJ) and 86.0 in r²SCAN-D4. As free-energy barriers, in ωB97M-V, 8 differences between them of over 0.2 eV (0.68 on average) were 29% off, and 100% had the right sign. So ωB97M-V missed our pass mark (tenfold, with differences under 50% off and 85% right in sign). No transition metal's rate was checked, nor the slowing at low pressure. These rates aren't in the simulation.", "RuCl4": {"fastest_at_400_°C": "RuCl4 → RuCl3 + Cl", "doubts": ["Some of these results are doubtful; see the notes after them."], "log10 of a ceiling on the calculated channels' forward rate per second at 200, 300 and 400 °C": {"ωB97M-V": [-10.2, -6.2, -3.5], "PBE0-D3(BJ)": [-10.6, -6.5, -3.8], "r²SCAN-D4": [-12.3, -7.9, -4.9], "ωB97M(2)": [-12.5, -8.1, -5.0], "CCSD(T)": [-9.8, -5.9, -3.2]}, "notes_on_the_results": {"doubts": ["The fastest channel, RuCl4 → RuCl3 + Cl, needs a change of spin, so its real rate may be lower by many powers of ten."]}}, "Al(CH3CH(CH2)CH3)3": {"fastest_at_400_°C": "Al(CH3CH(CH2)CH3)3 → AlH(CH3CH(CH2)CH3)2 + CH3C(CH2)CH3", "doubts": ["Some of these results are doubtful; see the notes after them."], "log10 of the calculated channels' forward rate per second at 200, 300 and 400 °C": {"ωB97M-V": [1.4, 3.6, 5.1], "PBE0-D3(BJ)": [2.2, 4.3, 5.7], "r²SCAN-D4": [3.6, 5.4, 6.4], "ωB97M(2)": [1.1, 3.3, 4.9], "CCSD(T)": [1.1, 3.3, 4.9]}, "notes_on_the_results": {"doubts": ["This molecule is one of the check's. At 140 °C and high pressure, ωB97M-V's rate for single molecules is 280 times too fast."]}}}}, "simulated_growth": {"about": "Simulated every 25 °C. Growth is the metal's atoms a nm² in the last cycle, and counts from 0.15. It's unlimited, as in chemical vapour deposition, if it's over 30 or if a dose of the precursor by itself still deposits over a quarter as much after 200 to 1,900 s of it, on the shared steps, which lack any traps or routes that this cycle's add. That deposit may then still be changing, by tenfold or more. What one reactant deposits otherwise is named at about that share, and etching is a net loss of the metal. Such rates assume an endless supply of gas. Self-limited growth needn't be saturated, since the cycle may clear the residues that stop a reactant by itself. A window is where growth is self-limited, the metal's share of the deposit is within 9 at.% of the film's, the precursor doesn't go on depositing with its residues, and no foreign solid is named. One is named only if it's favoured at the end of every dose (in unlimited growth, of the precursor's), among the elements and the incomplete set of compounds, nearly all binary, that were calculated. The face also has to hold over one atom a nm² of each of its foreign elements, even if only in whole ligands, so a solid may be favoured within a window too. Of several, the one that gains most for each of its atoms is named, though another may be more stable. Where the cycles swing, and no solid passes that test in all of them, one that passes it in over half of them is named. All four functionals put every checked deposition from a halide, a carbonyl or RuO4 too far uphill, by about half of its enthalpy's mean size, so a lack of growth, or etching, may be false even where they agree.", "doubt": "Any metal from the precursor by itself grows at this compound face's rates, though it would soon cover the face, so such growth may be false. AlCl or AlCl3 or RuCl3 (which is assumed to be as volatile as RuI3) leaves as fast as its vapour pressure in the model allows at 175 and 400 to 600 °C in rev-vdW-DF2; 350 to 600 °C in r²SCAN+rVV10; 75, 175 and 425 to 650 °C in optB88-vdW. That rate is an upper bound, and the pressure can be several powers of ten off, so any etching, onset or end of growth there is unsure. Each functional takes free RuCl4 at its own lowest spin, with 0 unpaired electrons in rev-vdW-DF2, but 4 in r²SCAN+rVV10. On the face they all began from rev-vdW-DF2's spin, so one that favours another may bind it too weakly, by up to several tenths of an eV. At 175, 225 and 275 to 325 °C in rev-vdW-DF2; 175 °C in r²SCAN+rVV10; 75 and 175 °C in optB88-vdW the cycles don't settle, but swing, and their mean is given. Such swings need the model's uniform layer, and may not be real. In rev-vdW-DF2 at 175 to 400 °C a dose converts or removes nearly all of the main solid in the one layer within reach, so with a deeper reach it might go on.", "rev-vdW-DF2": {"outcomes": {"50 to 100 °C": "no growth of RuAl", "125 to 150 °C": "no growth of RuAl, with solid C favoured", "175 to 350 °C": "self-limited growth, off the film's composition, with solid C favoured; a dose converts or removes nearly all of the main solid within reach, so the amounts may depend on that assumed depth", "375 to 400 °C": "unlimited growth, off the film's composition, with solid C favoured; a dose converts or removes nearly all of the main solid within reach, so the amounts may depend on that assumed depth", "425 to 525 °C": "unlimited growth, off the film's composition, with solid C favoured", "550 to 650 °C": "unlimited growth, off the film's composition, with solid C favoured; the co-reactant by itself, from the clean face, goes on depositing its own metal"}, "°C": [100, 150, 200, 250, 300, 350, 400], "Ru in a cycle": [0, 0.14, 0.7, 17, 16, 16, 16], "Al in a cycle": [0, 0, 1.1, 34, 28, 29, 33], "Ru from the precursor alone": [0, 0, 0.011, 0.28, 1.5, 2.7, 12], "atoms from Al(CH3CH(CH2)CH3)3 alone, in one dose after a long exposure of the clean face": [0, 0, 0.028, 0.023, 0.022, 0.03, 0.11], "where_the_layer_swings_from_cycle_to_cycle_so_that_the_last_ones'_mean_is_given": "175 to 325 °C", "at_150_°C_where_the_cycles_give_no_growth": {"left_on_each_nm2": {"RuCl4*": 3.2, "Al(CH3CH(CH2)CH3)3*": 0.93, "H*": 0.79, "Al(CH3CH(CH2)CH3)2Cl*": 0.3}}}, "r²SCAN+rVV10": {"outcomes": {"50 °C": "no growth of RuAl, with solid AlCl3 favoured", "75 to 125 °C": "no growth of RuAl", "150 °C": "no growth of RuAl, with solid C favoured", "175 °C": "self-limited growth, off the film's composition, with solid C favoured; a dose converts or removes nearly all of the main solid within reach, so the amounts may depend on that assumed depth", "200 °C": "no growth of RuAl, with solid C favoured; the co-reactant by itself, from the clean face, goes on depositing its own metal", "225 to 250 °C": "no growth of RuAl, with solid C favoured", "275 °C": "self-limited growth, off the film's composition, with solid C favoured; a dose converts or removes nearly all of the main solid within reach, so the amounts may depend on that assumed depth", "300 to 325 °C": "self-limited growth, with solid C favoured; a dose converts or removes nearly all of the main solid within reach, so the amounts may depend on that assumed depth", "350 to 550 °C": "self-limited growth, off the film's composition, with solid C favoured; a dose converts or removes nearly all of the main solid within reach, so the amounts may depend on that assumed depth", "575 to 650 °C": "the cycles deposit an excess of the co-reactant's metal, off the film's composition, with solid C favoured; a dose converts or removes nearly all of the main solid within reach, so the amounts may depend on that assumed depth; the co-reactant by itself, from the clean face, goes on depositing its own metal"}, "°C": [100, 150, 200, 250, 300, 350, 400], "Ru in a cycle": [0, 0, 0, 0.0063, 14, 15, 16], "Al in a cycle": [0, 0, 0, -0.008, 15, 30, 30], "Ru from the precursor alone": [0, 0, 0, 0.013, 0.14, 0.82, 1.1], "atoms from Al(CH3CH(CH2)CH3)3 alone, in one dose after a long exposure of the clean face": [0, 0, 0.15, 0.029, 0.018, 0.021, 0.029], "still_changing_in_the_last_cycle": "75 °C", "where_the_layer_swings_from_cycle_to_cycle_so_that_the_last_ones'_mean_is_given": "175 °C", "at_150_°C_where_the_cycles_give_no_growth": {"left_on_each_nm2": {"RuCl4*": 3.5, "AlCl3*": 2.4, "H*": 1.0, "Al(CH3CH(CH2)CH3)3*": 0.28}, "most_limiting_step": "RuCl4* → RuCl3* + Cl*, in the dose and purge of Al(CH3CH(CH2)CH3)3. Its barrier on the bare face is 0.47 eV. Made ten times faster both ways, it raises the growth a few cycles later from 0.0028 to 0.032, the most of 15 tried that pile up no residue. Over the last 20 of 200 more cycles the mean growth is 0.032 with that haste, and 0.0028 without."}}, "optB88-vdW": {"outcomes": {"50 °C": "no growth of RuAl", "75 °C": "self-limited growth, off the film's composition, with solid C favoured; a dose converts or removes nearly all of the main solid within reach, so the amounts may depend on that assumed depth", "100 to 125 °C": "no growth of RuAl", "150 °C": "no growth of RuAl, with solid C favoured", "175 °C": "self-limited growth, off the film's composition, with solid C favoured; a dose converts or removes nearly all of the main solid within reach, so the amounts may depend on that assumed depth", "200 °C": "self-limited growth, with solid C favoured", "225 to 375 °C": "self-limited growth, off the film's composition, with solid C favoured; a dose converts or removes nearly all of the main solid within reach, so the amounts may depend on that assumed depth", "400 °C": "unlimited growth, off the film's composition, with solid C favoured; a dose converts or removes nearly all of the main solid within reach, so the amounts may depend on that assumed depth", "425 to 475 °C": "unlimited growth, off the film's composition, with solid C favoured", "500 to 650 °C": "unlimited growth, off the film's composition, with solid C favoured; the co-reactant by itself, from the clean face, goes on depositing its own metal"}, "°C": [100, 150, 200, 250, 300, 350, 400], "Ru in a cycle": [0, 0.019, 0.57, 16, 16, 16, 18], "Al in a cycle": [0, 0, 0.76, 31, 32, 32, 36], "Ru from the precursor alone": [0, 0, 0.008, 0.19, 1.3, 2.2, 8.2], "atoms from Al(CH3CH(CH2)CH3)3 alone, in one dose after a long exposure of the clean face": [0, 0, 0.12, 0.032, 0.026, 0.049, 0.38], "where_the_layer_swings_from_cycle_to_cycle_so_that_the_last_ones'_mean_is_given": "75 and 175 to 325 °C", "at_50_°C_where_the_cycles_give_no_growth": {"left_on_each_nm2": {"RuCl4*": 4.0, "AlCl3*": 3.0}}}, "RPBE": {"outcomes": {"50 to 75 °C": "no growth of RuAl", "125 to 400 °C": "no growth of RuAl", "425 to 500 °C": "unlimited growth, off the film's composition", "525 to 650 °C": "unlimited growth, off the film's composition, with solid C favoured"}, "°C": [100, 150, 200, 250, 300, 350, 400], "Ru in a cycle": [5.5, 0, 0, 0, 0, 0, 0.078], "Al in a cycle": [4.8, 0, 0, 0, 0, 0, 0], "Ru from the precursor alone": [0, 0, 0, 0, 0, 0, 0.078], "where_the_layer_swings_from_cycle_to_cycle_so_that_the_last_ones'_mean_is_given": "100 °C", "at_75_°C_where_the_cycles_give_no_growth": {"left_on_each_nm2": {"Cl*": 7.1, "RuCl4*": 0.32}, "most_limiting_step": "The face is still slowly filling with Cl, of which the doses remove less than they bring."}}, "rev-vdW-DF2, if every adsorbate crowds every other": {"50 °C": "no growth of RuAl, with solid AlCl3 favoured", "75 to 200 °C": "no growth of RuAl", "225 to 550 °C": "unlimited growth, off the film's composition", "575 to 650 °C": "unlimited growth, off the film's composition, with solid C favoured"}, "rev-vdW-DF2, if a metal atom can join or leave the film with one halogen, as at a kink": {"50 to 100 °C": "no growth of RuAl", "125 to 150 °C": "no growth of RuAl, with solid C favoured", "175 to 350 °C": "self-limited growth, off the film's composition, with solid C favoured; a dose converts or removes nearly all of the main solid within reach, so the amounts may depend on that assumed depth", "375 to 400 °C": "unlimited growth, off the film's composition, with solid C favoured; a dose converts or removes nearly all of the main solid within reach, so the amounts may depend on that assumed depth", "425 to 525 °C": "unlimited growth, off the film's composition, with solid C favoured", "550 to 650 °C": "unlimited growth, off the film's composition, with solid C favoured; the co-reactant by itself, from the clean face, goes on depositing its own metal"}}, "one_simulated_cycle": {"about": "The mean of the last 42 of the 100 cycles, which swing, of rev-vdW-DF2's simulation at 275 °C, on each nm². Only the largest amounts are given.", "doses": [{"dose": "RuCl4", "gases_given_off_less_taken_up": {"AlCl3(g)": 19, "RuCl4(g)": -16, "AlCl(g)": 2.8, "CH3C(CH2)CH3(g)": 1.5, "H2(g)": 0.49, "CH3CCH(g)": 0.12, "CH3CH(CH3)CH3(g)": 0.071}, "left_after_its_purge": {"CCC*": 5.1, "AlCl*": 2.7, "AlCl3*": 1.7, "AlCl2*": 0.3, "C*": 0.1}, "change_in_solids": {"Ru(s)": 21, "RuAl2(s)": -4.5, "Ru2Al3(s)": -0.097, "Ru4Al13(s)": -0.047}}, {"dose": "Al(CH3CH(CH2)CH3)3", "gases_given_off_less_taken_up": {"CH3C(CH2)CH3(g)": 160, "H2(g)": 83, "Al(CH3CH(CH2)CH3)3(g)": -59, "Al(CH3CH(CH2)CH3)2Cl(g)": 4.5, "Al(CH3CH(CH2)CH3)Cl2(g)": 0.092, "CH3CH(CH3)CH3(g)": 0.072, "AlCl3(g)": 0.038}, "left_after_its_purge": {"Al*": 11, "CCC*": 5.2, "AlCl*": 3.7, "Al(CH3CH(CH2)CH3)*": 1.7}, "change_in_solids": {"Ru(s)": -21, "RuAl2(s)": 19, "Ru2Al3(s)": 0.43, "Ru4Al13(s)": 0.19, "RuAl6(s)": 0.035}}]}, "simulated_window_up_to_400_°C": {"rev-vdW-DF2": "none", "r²SCAN+rVV10": "none", "optB88-vdW": "none", "RPBE": "100 °C", "agreement": "The functionals disagree on whether there is one.", "rev-vdW-DF2, if every adsorbate crowds every other": "none", "rev-vdW-DF2, if a metal atom can join or leave the film with one halogen, as at a kink": "none", "self-limited growth, without the window's other conditions": {"rev-vdW-DF2": "175 to 350 °C", "r²SCAN+rVV10": "175 and 275 to 400 °C", "optB88-vdW": "75 and 175 to 375 °C", "RPBE": "100 °C"}}}